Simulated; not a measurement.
{"formula": "SrSnWO6", "space_group": "P-31c", "property": "dielectric response", "method": {"name": "r²SCAN perturbation theory, at 0 K", "program": "dft", "known_error": "In our tests against measurements, in r²SCAN, electronic permittivities under 5, in transition metals' compounds, were typically 10% off (4 crystals), and static ones under 20 were 4% off (85, mostly measured at room temperature)."}, "notes": ["The indices and the reflectance, at normal incidence, hold well below the gap and above the vibrations, and the polarisability is by Clausius and Mossotti's relation. A single permittivity is a mean over directions, and the single index and the reflectance follow from the mean electronic permittivity. The principal indices are listed lowest first, and the birefringence is their spread.", "Tensors have x along a and y in the plane of a and b, and a Born tensor is that of the atom at its site's listed position, with a row for each direction of the field.", "The listed frequencies are harmonic, at Γ and transverse, with each degenerate set given once. Stability away from Γ wasn't calculated.", "The values leave out spin–orbit coupling.", "The remaining notes are on the crystal's structure and ground state.", "In a wide-gap oxide of Ti, V, Nb, Ta, Mo or W, the gap in r²SCAN is typically 0 to 15% below the measured edge of absorption, by our tests."], "values": {"static_permittivity": 15.8, "electronic_permittivity": 3.86, "ionic_permittivity": 12.0, "refractive_index": 1.97, "principal_refractive_indices": [1.761, 2.061, 2.061], "birefringence": 0.3, "reflectance_below_the_gap": 0.106, "electronic_polarisability_Å3_per_formula_unit": 15.2, "static_permittivity_tensor": [[18.3, 0, 0], [0, 18.3, 0], [0, 0, 10.9]], "electronic_permittivity_tensor": [[4.25, 0, 0], [0, 4.25, 0], [0, 0, 3.1]], "born_charges_e": [{"site": "Sr", "mean": 2.77, "tensor": [[2.55, -0.23, 0], [0.23, 2.55, 0], [0, 0, 3.2]]}, {"site": "Sn", "mean": 3.97, "tensor": [[5.02, 0, 0], [0, 5.02, 0], [0, 0, 1.87]]}, {"site": "W", "mean": 6.71, "tensor": [[7.65, 0, 0], [0, 7.65, 0], [0, 0, 4.83]]}, {"site": "O", "mean": -2.24, "tensor": [[-2.51, -0.98, -0.36], [-1.08, -2.57, -0.81], [-0.19, -0.77, -1.65]]}], "infrared_active_frequencies_cm-1": [82, 104, 120, 124, 168, 237, 250, 271, 446, 473, 508, 559, 579, 619], "permittivity_that_each_adds": [0.67, 0.56, 1.8, 1.35, 0.06, 0.01, 1.94, 2.62, 0.24, 2.0, 0.29, 0.1, 0.27, 0.06], "other_optical_frequencies_cm-1": [58, 75, 91, 175, 192, 251, 253, 271, 278, 293, 450, 489, 530, 568, 621, 622, 629, 690, 781, 782], "highest_polar_longitudinal_frequency_cm-1": 715}, "structure": {"cell": {"a": 5.341, "c": 10.559}, "sites": [["Sr", "2b", 0, 0, 0], ["Sn", "2c", "1/3", "2/3", 0.25], ["W", "2d", "2/3", "1/3", 0.25], ["O", "12i", 0.0185, 0.3915, 0.6463]], "relaxed_in": "r²SCAN", "starting_structure": "a calculated one from the Alexandria database"}, "ground_state": {"method": "r²SCAN", "program": "dft", "energy_above_hull_meV_per_atom": 128, "magnetic_order": "none"}, "notes_on_the_results": {"notes": ["Of the 12.0 that the ions add to the mean permittivity, 2.62 comes from the vibration at 271 cm⁻¹ (kinetic energy 53% O and 44% Sn), 2.00 from that at 473 cm⁻¹ (95% O) and 1.94 from that at 250 cm⁻¹ (43% W, 41% O and 14% Sn). The lowest vibration that adds 0.1 or more is at 82 cm⁻¹ (58% Sn and 37% W), and adds 0.67. The polar vibrations' mean frequency, weighted by what each adds and taken over inverse squares, is 164 cm⁻¹.", "The lowest optical vibration's kinetic energy is 47% W, 30% Sn and 23% O, and the highest one's 100% O.", "The structure's symmetry forbids piezoelectricity."]}, "run_times": {"this_property": ["r²SCAN DFPT Γ-point phonons, permittivity and Born charges with their ground state (18 atoms, 48 k-points, further k-points of its own for the field's response): 36 s on 16 vCPUs (Intel Xeon)."]}}